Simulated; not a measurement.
{"formula": "SmOCl", "space_group": "P4/nmm", "property": "band gap", "method": {"name": "HSE06, without phonons or spin–orbit coupling", "program": "our DFT code"}, "notes": ["Real 4f levels can lie within the gap, and absorb light below it.", "The remaining notes are on the crystal's structure and ground state.", "Sm is calculated as trivalent, with its 4f electrons held in the core, so their moment and levels are left out. Its PAW file is pslibrary's, regenerated with an added f projector that was set by agreement with VASP."], "caution": "The crystal's structure or ground state is in some doubt; see the notes after the results.", "structure": {"origin_choice": 2, "cell": {"a": 3.985, "c": 6.743}, "sites": [["Sm", "2c", 0.25, 0.25, 0.1719], ["O", "2a", 0.75, 0.25, 0], ["Cl", "2c", 0.25, 0.25, 0.6285]], "relaxed_in": "r²SCAN", "starting_structure": "a measured one from the Crystallography Open Database"}, "values": {"band_gap_eV": 6.2, "gap_type": "direct", "valence_top_at": "Γ", "conduction_bottom_at": "Γ", "least_direct_gap_eV": 6.2}, "measured": ["The measured optical gap is 4.74 eV, from a Tauc plot for an indirect gap, at an unstated temperature, by diffuse reflectance, on a powder, taken here to be of the form with space group P4/nmm (Pan et al., arXiv:2401.06741, 2024). The calculation holds the 4f electrons of Sm in the core, and so leaves out their levels, which may set a measured gap.", "A measured optical gap includes the effect of vibrations, which usually narrow it, by as much as 1 eV in the widest gaps. The exciton's binding lowers it too, and only some calculations include that. It can lie above a calculated one where the gap is indirect or forbidden, or where it is read from a Tauc plot, which depends on the kind of transition that is assumed.", "Measured: optical gap 4.74 eV (tetragonal layered, DyOCl-type, powder, diffuse reflectance spectroscopy)."], "ground_state": {"method": "r²SCAN", "program": "our DFT code", "energy_above_hull_meV_per_atom": 0, "band_gap_eV": 5.34, "magnetic_order_without_4f_moments": "none"}, "notes_on_the_results": {"notes": ["The remaining notes are on the crystal's structure and ground state.", "Only estimates put some other structures of this formula higher, so one may still be lower. They rest partly on a stored DFT result in VASP's r²SCAN, shifted by a fit to the scale of our DFT code's r²SCAN, and partly on a structure that a learned potential relaxed, and DFT didn't."], "on_the_method": {"known_error": "In our tests on 19 crystals other than halides to which it gave over 6 eV, HSE06 missed the measured gap, mostly an edge of absorption, by 0.65 eV on average, and was usually too narrow."}}, "run_times": {"this_property": ["Our DFT code, HSE06 single point with band energies (6 atoms, 75 k-points, bands at 6 k-points): 35 s on 16 vCPUs (AMD EPYC)."]}}